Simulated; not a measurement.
{"formula": "Ti3Nb", "space_group": "I4/mmm", "property": "Bader charges", "method": {"name": "r²SCAN, with Bader's analysis of the density", "program": "our DFT code", "known_error": "In our tests on over 100 crystals, our DFT code's and VASP's mean charges of an element differed by 0.01 e in the median, and by about 0.3 e at most, in perchlorates, where our DFT code's match a calculation with all the electrons."}, "notes": ["Sites are numbered by element in the order of the structure's list, and are given only where an element's atoms differ by 0.05 e or more.", "A Bader charge is not an oxidation state: in a salt it's usually smaller, and in an alloy it also counts how the atoms share the space.", "Our own script averages the atoms' charges, and gives any maximum of the density on a bond between two like atoms of a non-metal or metalloid to those atoms.", "Electrons between the atoms, as in an electride, count as an atom's unless the density has a maximum there.", "The remaining notes are on the crystal's structure and ground state.", "r²SCAN can give a metal moments that are too large, or that the real one lacks, and can choose the wrong order."], "caution": "The crystal's structure or ground state is in some doubt; see the notes after the results.", "values": {"mean_charges_e": {"Ti": 0.49, "Nb": -1.47}, "charges_of_unlike_sites_e": {"Ti1": 0.53, "Ti2": 0.47}, "mean_basin_volumes_Å3": {"Ti": 14.6, "Nb": 26.5}}, "structure": {"cell": {"a": 3.892, "c": 9.28}, "sites": [["Ti", "2a", 0, 0, 0], ["Ti", "4d", 0, 0.5, 0.25], ["Nb", "2b", 0, 0, 0.5]], "relaxed_in": "r²SCAN", "starting_structure": "a calculated one from the Open Quantum Materials Database"}, "ground_state": {"method": "r²SCAN", "program": "our DFT code", "energy_above_hull_meV_per_atom": 92, "magnetic_order": "ferromagnetic"}, "notes_on_the_results": {"notes": ["The remaining notes are on the crystal's structure and ground state.", "Another structure of this formula, one from the Materials Project in space group Amm2, lies 23 meV per atom below the crystal."]}, "run_times": {"this_property": ["Our DFT code, r²SCAN single point with Bader charges (4 atoms, 3,456 k-points, spin-polarised): 2.0 min on 4 vCPUs (Intel Xeon)."]}}